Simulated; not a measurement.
{"formula": "TiTa2Sb", "space_group": "P4_2/mmc", "property": "magnetic ground state among collinear orders", "method": {"name": "r²SCAN", "program": "dft", "known_error": "On metals with no moment on V to Ni or in an f shell in our tests, it told rightly whether a magnet has a net moment or is an antiferromagnet in 4 of 7, gave moments to 7 of 18 that have no magnetic order, and made weak magnets' moments several times too large. Its competing phases and elements may have used any of our builds. Put on one zero, their energies agreed within 0.13 meV per atom in nine of ten, but about one magnetic run in fifty ended in another state."}, "notes": ["The moments are spins alone, and a site's is that within a sphere whose radius is about 0.4 of its atom's shortest bond.", "The values leave out spin–orbit coupling."], "caution": "Some of these results are doubtful; see the notes after them.", "values": {"magnetic_order": "antiferromagnetic", "kind_of_order_is_decided_in_this_method": false, "net_moment_μB_per_formula_unit": 0.0, "site_moments_μB": {"Ti": [0.19, -0.19]}, "list_of_orders": [{"order": "the ground state's order (spins opposed in half of the Ti–Ti pairs at 2.59 Å and all at 5.28 Å)", "energy_meV_per_magnetic_atom": -1.5}, {"order": "spins opposed in half of the Ti–Ti pairs at 2.59 Å and half at 5.28 Å", "energy_meV_per_magnetic_atom": -1.2}, {"order": "no moments", "energy_meV_per_magnetic_atom": 0}]}, "structure": {"cell": {"a": 5.283, "c": 5.186}, "sites": [["Ti", "2e", 0, 0, 0.25], ["Ta", "4k", 0.2504, 0.5, 0.5], ["Sb", "2c", 0, 0.5, 0]], "relaxed_in": "r²SCAN", "starting_structure": "a calculated one from the Open Quantum Materials Database"}, "ground_state": {"method": "r²SCAN", "program": "dft", "energy_above_hull_meV_per_atom": 92}, "notes_on_the_results": {"notes": ["By their coarse meshes of k-points, the list's energies can be several meV off.", "The magnetic order is undecided, since the lowest states are too close to rank with confidence. The values are for one of them. Spins are opposed in half of the Ti–Ti pairs at 2.59 Å. The spins form (111) layers 1.5 Å apart, two up and two down. DFT often gives a metal weak moments that the real one lacks, so this one's may not be real.", "This is the lowest state found from nine collinear starts. The list's distances and energies, per Ti, are from rougher runs with fewer k-points, on the structure relaxed from parallel spins. With the full k-points, and relaxed only where that promised a gain, this state lies 1.2 meV per Ti below the state without moments. Relaxing this order promised next to no gain, so its structure is the one to which the parallel start relaxed."]}}